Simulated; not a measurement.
{"formula": "K2GeF6", "space_group": "P6_3mc", "property": "surface energy and band edges", "of": {"face": "(1 1 -2 0)", "termination": "2 F, with K2GeF2 at 1.28 Å beneath it as cut"}, "method": {"name": "r²SCAN on a slab, with HSE06 for the band edges that are marked so", "program": "dft", "known_error": "In our tests on ten faces, ionisation energies were on average 0.4 eV off in HSE06 and 0.8 in r²SCAN, and up to 1.1 and 1.7 too low (MgO), and seven faces' affinities 0.3 and 0.4 eV off on average, and up to 0.9 and 1.2; the surface energy is untested."}, "notes": ["The band edges are the crystal's own, and leave out the face's states in the gap.", "The cut breaks 30.6 K–F (2.80 to 3.05 Å) bonds per nm², for the two new faces together.", "The slab is bare and stoichiometric. A learned potential (PET-OMat) chose its cut and starting positions, from which r²SCAN relaxed it, with its middle held. A reconstruction may have been missed.", "The remaining notes are on the crystal's structure and ground state.", "The gap of a halide in r²SCAN is typically 25 to 35% too narrow, by our tests."], "caution": "Some of these results are doubtful; see the notes after them.", "structure": {"cell": {"a": 5.696, "c": 9.26}, "sites": [["K", "2a", 0, 0, 0], ["K", "2b", "1/3", "2/3", 0.2237], ["Ge", "2b", "1/3", "2/3", 0.8402], ["F", "6c", 0.1811, 0.8189, 0.7327], ["F", "6c", 0.4817, 0.5183, 0.9546]], "relaxed_in": "r²SCAN", "starting_structure": "a calculated one from the Materials Project", "slab": {"atoms": 108, "thickness_A": 17.1, "surface_cell": {"a": 9.26, "b": 9.87, "gamma": 90.0}}}, "values": {"surface_energy_J_per_m2": 0.27, "ionisation_energy_eV": 9.31, "electron_affinity_eV": 1.98, "ionisation_energy_hse06_eV": 10.47, "electron_affinity_hse06_eV": 1.68, "gap_at_face_eV": 6.9, "filled_surface_states_above_valence_top_eV": 0.43, "tensile_surface_stress_averaged_over_directions_N_per_m": 0.0, "outer_atoms_move_out_from_slab_middle_A": {"F": {"least": -0.18, "greatest": -0.04}}}, "ground_state": {"method": "r²SCAN", "program": "dft", "energy_above_hull_meV_per_atom": 0, "magnetic_order": "none"}, "notes_on_the_results": {"notes": ["The gap is wider than any in our tests, so the band edges may be off by more than in those."]}, "run_times": {"this_property": ["The learned potential PET-OMat, first guess at the structure, which DFT may not use (18 atoms): 10 s on 4 vCPUs (AMD EPYC).", "The learned potential PET-OMat, screening and relaxations of candidate slabs, 5 runs (at most 128 atoms): from 82 s to 6.0 min (both of those: 1 face) on 16 vCPUs, summing to 18 min.", "r²SCAN single point, 11 runs: from 18 s (54 atoms, 16 k-points, cell with vacuum) to 34 min (180 atoms, 25 k-points, cell with vacuum) on 16 vCPUs (Intel Xeon), summing to 50 min.", "r²SCAN single point, 3 runs: from 26 s (18 atoms, 64 k-points) to 77 s (54 atoms, 6 k-points, cell with vacuum) on 4 vCPUs (Intel Xeon), summing to 2.3 min.", "r²SCAN single point, 5 runs: from 11 s (18 atoms, 81 k-points) to 1.9 min (54 atoms, 12 k-points, cell with vacuum) on 4 vCPUs, summing to 2.9 min.", "r²SCAN relaxation in a fixed cell (54 atoms, 6 k-points, cell with vacuum, 5 steps): 2.0 min on 4 vCPUs (Intel Xeon Platinum 8488C).", "r²SCAN relaxation in a fixed cell, 3 runs (cell with vacuum, 5 steps): from 67 s (108 atoms, 4 k-points) to 93 s (72 atoms, 4 k-points) on 16 vCPUs (Intel Xeon), summing to 3.9 min.", "r²SCAN single point with band energies, 2 runs (cell with vacuum): 2.1 min (90 atoms, 12 k-points, bands at 18 k-points) and 3.4 min (108 atoms, 9 k-points, bands at 12 k-points) on 16 vCPUs (Intel Xeon).", "r²SCAN single point with band energies, 2 runs (18 atoms, bands at 1 k-point): 10 s (48 k-points) and 11 s (32 k-points) on 4 vCPUs (Intel Xeon).", "HSE06 single point, 3 runs: from 19 s (18 atoms, 32 k-points) to 2.3 min (54 atoms, 6 k-points, cell with vacuum) on 16 vCPUs (Intel Xeon), summing to 4.7 min.", "Together these used 22 vCPU-hours.", "These runs were for 7 cuts of its faces together."]}}